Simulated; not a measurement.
{"formula": "La2CoF8", "space_group": "C2/m", "property": "band gap and magnetic moments under pressure", "method": {"name": "r²SCAN+U (U = 2.3 eV on Co), from cells of slightly less and more volume with the shape and atoms relaxed, at 0 K", "program": "dft", "known_error": "In our tests of r²SCAN on nine mostly stiff crystals without moments, the gap's dE/d ln V was on average 1.0 eV from the measured one and its dE/dP 7 meV per GPa, though a soft crystal's error per GPa can be many times that, and those tests say nothing of a magnet's slopes."}, "notes": ["The remaining notes are on the crystal's structure and ground state.", "In our tests on five chlorides and bromides, the gap in r²SCAN with a U was up to 1.5 eV too narrow. We have tested no fluoride, whose gap may be several eV too narrow.", "r²SCAN+U can choose the wrong magnetic order, or give one to a crystal that really has none."], "caution": "Some of these results are doubtful; see the notes after them.", "values": {"gap_slope_with_pressure_meV_per_GPa": -13.6, "gap_slope_with_log_volume_eV": 1.12, "least_direct_gap_slope_with_log_volume_eV": 0.59, "log_moment_slope_with_log_volume": -0.01, "hydrostatic_bulk_modulus_GPa": 82.7}, "structure": {"cell": {"a": 10.017, "b": 7.49, "c": 4.744, "beta": 109.25}, "sites": [["La", "4i", 0.3225, 0, 0.6277], ["Co", "2a", 0, 0, 0], ["F", "4i", 0.1275, 0, 0.767], ["F", "4i", 0.4173, 0, 0.1959], ["F", "8j", 0.1416, 0.187, 0.267]], "relaxed_in": "r²SCAN+U (U = 2.3 eV on Co)", "starting_structure": "a calculated one from the Alexandria database"}, "ground_state": {"method": "r²SCAN+U", "program": "dft", "energy_above_hull_meV_per_atom": 78, "band_gap_eV": 3.85, "magnetic_order": "ferromagnetic", "kind_of_order_is_decided_in_this_method": false}, "notes_on_the_results": {"notes": ["With 2% less and more volume (steps of 0.02 in ln V), and the shape and atoms relaxed, in the same magnetic order, the pressure changes by +1.72 and −1.59 GPa, which is a bulk modulus of 82.7 GPa. Each 1% of volume changes a by 0.26%, b by 0.33% and c by 0.45%, and the angles too.", "The r²SCAN+U gap changes by −22 meV when squeezed and by +23 meV when stretched, so dE/d ln V is 1.12 eV and dE/dP is −13.6 meV per GPa.", "The least direct gap changes by −11 meV when squeezed and by +13 meV when stretched, so its dE/d ln V is 0.59 eV and its dE/dP is −7.1 meV per GPa.", "The integral of the spin density's size, which is 0.28 μB per atom, changes by +0.01% when squeezed and by −0.01% when stretched, so d ln m/d ln V is −0.01. The net moment doesn't change.", "A slope of under 1 eV in the volume is within the method's error, so even its sign is unsure.", "The remaining notes are on the crystal's structure and ground state.", "The magnetic order is undecided, since the lowest states are too close to rank with confidence.", "The gap depends on the order: in r²SCAN+U and on the same k-points, another state, with opposed spins and no net moment, has a gap that is 0.05 eV wider."]}, "run_times": {"this_property": ["r²SCAN+U relaxation in a fixed cell, 7 runs (11 atoms, 224 k-points, spin-polarised): from 12 s (1 step) to 41 s (5 steps) on 16 vCPUs (AMD EPYC), summing to 3.0 min.", "r²SCAN+U single point with band energies, 3 runs (11 atoms, 224 k-points, spin-polarised): from 13 s (bands at 69 k-points) to 20 s (bands at 70 k-points) on 16 vCPUs (AMD EPYC), summing to 50 s.", "Together these used 61 vCPU-minutes."]}}